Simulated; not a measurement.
{"formula": "CsCuIF", "space_group": "P3m1", "property": "refractive index and optical absorption", "method": {"name": "r²SCAN+rVV10 by independent particles, moved to HSE06's gap, without excitons, local fields, phonons or spin–orbit coupling", "program": "dft", "known_error": "In our tests on 54 crystals with direct gaps over 1.2 eV, it missed the refractive index measured below the gap by 3% on average, while Abbe numbers were about a quarter too high, and absorption near the edge was often only half the measured."}, "notes": ["If p, d or f levels of I form a band edge, spin–orbit coupling mixes them, which can shrink the spread between polarisations.", "The onsets share the error of HSE06's gap. In our tests on 80 compounds of Cu or Ag, HSE06 missed the measured gap by 0.35 eV on average, and was usually too narrow.", "The remaining notes are on the crystal's structure and ground state.", "r²SCAN binds monovalent Cu in halides too weakly against divalent Cu and the metal, by 0.3 to 0.5 eV for each Cu atom in our tests against measurement. So it makes the real CuCl, CuBr and CuI unstable, and halides with less Cu too stable.", "r²SCAN+rVV10 puts Cu's and Ag's filled d levels too high, so such a compound's gap is typically 1 to 2 eV too narrow, and can close."], "caution": "Some of these results are doubtful; see the notes after them.", "values": {"refractive_index_at_long_wavelengths": 1.9, "electronic_permittivity": 3.62, "refractive_index_at_589_nm": 1.97, "refractive_index_at_589_nm_by_polarisation": {"across c": 2.06, "along c": 1.78}, "birefringence_at_long_wavelengths": 0.219, "birefringence_at_589_nm": 0.276, "abbe_number": 15, "onset_of_direct_absorption_at_1_per_μm_eV": 3.03, "onset_above_band_gap_eV": 0.01, "onset_of_direct_absorption_at_10_per_μm_eV": 4.58, "direct_absorption_at_589_nm_per_μm": 0, "efficiency_of_an_ideal_solar_cell_0.5_μm_thick_by_direct_absorption_percent": 4.2}, "structure": {"cell": {"a": 4.435, "c": 6.644}, "sites": [["Cs", "1a", 0, 0, 0], ["Cu", "1b", "1/3", "2/3", 0.455], ["I", "1c", "2/3", "1/3", 0.5473], ["F", "1b", "1/3", "2/3", 0.1548]], "relaxed_in": "r²SCAN+rVV10", "starting_structure": "a calculated one from the Alexandria database"}, "ground_state": {"method": "r²SCAN+rVV10", "program": "dft", "energy_above_hull_meV_per_atom": 103, "magnetic_order": "none"}, "notes_on_the_results": {"notes": ["Every transition is moved up by 1.18 eV, which makes the least direct gap 3.01 eV, as in HSE06. That is also its band gap.", "The transition across r²SCAN+rVV10's least direct gap, at Γ, is allowed: its Kane energy 2|p|²/m is 2.72 eV, as a mean over polarisations (4.1 across c and 0.00 along c). That is summed over the 2 transitions within about 0.03 eV of the lowest.", "Some polarisation reaches 1 per μm at 3.02 eV, and at 4.60 eV all of them do, a spread of 1.58 eV. By axis, it is first reached at 3.02 eV across c and 4.60 eV along c.", "Up to 10 eV, the mean ε₂, smoothed by 0.1 eV, has peaks of 0.98 at 3.6 eV, 3.3 at 4.9 eV and 5.1 at 8.0 eV.", "Sunlight (AM1.5G) offers 1.8 mA/cm² above the band gap of 3.01 eV, of which a film 500 nm thick on a mirror, with no reflection at its front, absorbs 1.7. With only the radiative loss of a perfect absorber with that gap, a film's efficiency would be 4.2%.", "Spin–orbit coupling, which is left out, narrows the least direct gap by 0.14 eV, and may move the onsets by as much."]}, "run_times": {"this_property": ["HSE06 single point with band energies (4 atoms, 100 k-points, bands at 1 k-point): 13 s on 16 vCPUs (Intel Xeon).", "r²SCAN+rVV10 single point with independent-particle optics (4 atoms, 240 k-points, 47 bands, k·p interpolation between the k-points): 26 s on 4 vCPUs (Intel Xeon).", "r²SCAN+rVV10 single point with independent-particle optics (4 atoms, 240 k-points, 1 k-point for the optics, 9 empty bands): 20 s on 4 vCPUs (Intel Xeon).", "Together these used 6.5 vCPU-minutes."]}}